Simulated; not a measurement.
{"formula": "Cu2GeTe2S", "space_group": "Imm2", "property": "electric field gradients and quadrupole couplings", "method": {"name": "r²SCAN", "program": "dft", "known_error": "In our tests on 74 crystals, 83 quadrupole couplings of various elements lay typically 10% from the measured ones, and within 25% four times in five, though small ones can be far off."}, "notes": ["The gradients are for atoms at rest. Vzz is the tensor's principal value of largest size. A coupling is the size of eQVzz/h, for the isotope's tabulated quadrupole moment Q (Stone, IAEA, INDC(NDS)-0833, 2021).", "Spin–orbit coupling is left out, which can move the gradients at and beside Te. In our tests it moved some heavy elements' by next to nothing, and Bi's in Bi₂Se₃ by over half.", "The remaining notes are on the crystal's structure and ground state.", "r²SCAN puts Cu's and Ag's filled d levels too high, so such a compound's gap is typically 0.6 to 1.1 eV too narrow, and can close."], "caution": "Some of these results are doubtful; see the notes after them.", "values": {"sites": {"Cu": {"Vzz_1e21_V_per_m2": -2.63, "asymmetry": 0.33, "Vzz_axis": "towards a neighbouring S", "isotope": "63Cu", "quadrupole_coupling_size_MHz": 14.0, "highest_NQR_line_MHz": 7.13}, "Ge": {"Vzz_1e21_V_per_m2": 6.8, "asymmetry": 0.99, "isotope": "73Ge", "quadrupole_coupling_size_MHz": 32.2, "highest_NQR_line_MHz": 4.92}, "Te": {"Vzz_1e21_V_per_m2": 43.4, "asymmetry": 0.02}, "S": {"Vzz_1e21_V_per_m2": 13.1, "asymmetry": 0.48, "isotope": "33S", "quadrupole_coupling_size_MHz": 22.0, "highest_NQR_line_MHz": 11.4}}}, "structure": {"cell": {"a": 4.16, "b": 12.259, "c": 5.592}, "sites": [["Cu", "4d", 0, 0.3495, 0], ["Ge", "2a", 0, 0, 0.0404], ["Te", "4d", 0, 0.1705, 0.7596], ["S", "2b", 0, 0.5, 0.7664]], "relaxed_in": "r²SCAN", "starting_structure": "a calculated one from the Open Quantum Materials Database"}, "ground_state": {"method": "r²SCAN", "program": "dft", "energy_above_hull_meV_per_atom": 57, "magnetic_order": "none"}, "notes_on_the_results": {"notes": ["By Löwdin's projections, Cu's d orbitals hold 9.78 electrons, and dxy + dx²−y² − (dxz + dyz)/2 − dz² is 0.00, with z along the axis of Vzz. These counts move charge from anions to cations, so they compare only between sites with like neighbours, and to about 0.03 electron. A positive imbalance makes Vzz more positive, but uneven p orbitals, which aren't counted, often outweigh it.", "At Ge, Te and S, a coarser mesh of k-points may change the gradient by up to a quarter, or by 0.04 × 10²¹ V/m² where it is small.", "Where the asymmetry is near 1, Vzz's sign and axis say little."]}, "run_times": {"this_property": ["r²SCAN single point with electric field gradients (6 atoms, 3,000 k-points): 24 s on 16 vCPUs (AMD EPYC).", "r²SCAN single point with electric field gradients (6 atoms, 1,296 k-points): 41 s on 4 vCPUs (AMD EPYC).", "r²SCAN single point (6 atoms, 576 k-points): 33 s on 4 vCPUs (AMD EPYC).", "Together these used 11 vCPU-minutes."]}}